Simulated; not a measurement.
{"formula": "Nb3WIr4", "space_group": "Pmmm", "property": "orbital make-up of the electronic states", "method": {"name": "r²SCAN, with Löwdin's projections of the states", "program": "our DFT code", "known_error": "In our tests on 61 crystals, our DFT code and VASP agreed within 0.05 eV on a centre and 1 point on a share nine times in ten, but another choice of orbitals often changes a share by 10 to 60% of itself, and typically moves a centre by 0.1 eV, or by 0.3 for an early metal's d and 0.7 for a metal's p."}, "notes": ["Our DFT code projects the states on free atoms' orbitals, made orthogonal by Löwdin's method, and our own script averages over energy, so counts and shares are approximate.", "A shell's centre is the mean energy of the middle 80% of its filled states, over all its element's atoms, and its marks are the means around their 10% and 90% points. Its count includes its share of the bonds, so a formally empty shell has one too.", "Energies are from the Fermi level, and states are counted down to −12 eV, or −17 for Nb 4d and W 5d. A shell may have gaps between its marks, so its centre is a mean and needn't be a level. Weight in a distant band can pull a mark far out, and the centre too.", "Densities of states are of both spins, and are converged to about 5%, except beside narrow peaks and in dips. Those at the Fermi level are averaged over about 0.1 eV, so beside a steep edge they take in its tail.", "The rest of the states lies in shells that aren't named, such as most elements' outer s, or in no orbital, as between the atoms. Most metals' empty p shells aren't projected on, so their neighbours' counts and shares take in part of that weight.", "These states are calculated without spin–orbit coupling, which would split Ir 5d and W 5d."], "structure": {"cell": {"a": 3.884, "b": 3.999, "c": 8.042}, "sites": [["Nb", "1a", 0, 0, 0], ["Nb", "2r", 0, 0.5, 0.2605], ["W", "1c", 0, 0, 0.5], ["Ir", "1f", 0.5, 0.5, 0], ["Ir", "1h", 0.5, 0.5, 0.5], ["Ir", "2s", 0.5, 0, 0.2542]], "relaxed_in": "r²SCAN", "starting_structure": "a calculated one from the Alexandria database"}, "values": {"filled_shells": {"Nb 4d": {"electrons_per_atom": 4.2, "centre_eV": -2.85, "lower_mark_eV": -5.7, "upper_mark_eV": -0.5}, "W 5d": {"electrons_per_atom": 4.9, "centre_eV": -2.88, "lower_mark_eV": -5.7, "upper_mark_eV": -0.6}, "Ir 5d": {"electrons_per_atom": 7.9, "centre_eV": -3.32, "lower_mark_eV": -5.4, "upper_mark_eV": -1.1}}, "states_at_the_fermi_level_per_eV_per_atom": 0.69, "mean_states_per_eV_per_atom_in_ranges_from_the_fermi_level": {"−1.5 to 0 eV": 0.98, "−0.3 to 0 eV": 0.7, "0 to 0.3 eV": 0.7, "0 to 1.5 eV": 0.55}, "shares_at_the_fermi_level_percent": {"Nb 4d": 47, "Ir 5d": 29, "W 5d": 12, "the rest": 12}, "states_at_the_fermi_level_per_eV_per_atom_of_its_element": {"Nb 4d": 0.86, "W 5d": 0.65, "Ir 5d": 0.4}}, "ground_state": {"method": "r²SCAN", "program": "our DFT code", "energy_above_hull_meV_per_atom": 23, "magnetic_order": "none"}, "notes_on_the_results": {"notes": ["Within 1.5 eV of the Fermi level the density of states, per eV and atom and averaged over about 0.1 eV, is highest (1.23) at −1.15 eV. Within 1.5 eV of the Fermi level it is lowest (0.36) at +0.95 eV."]}, "run_times": {"this_property": ["Our DFT code, r²SCAN single point with density of states (8 atoms, 405 k-points, 2,312-point k-mesh for the density of states): 21 s on 16 vCPUs (AMD EPYC)."]}}